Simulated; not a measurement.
{"formula": "CaTi(PO4)2", "space_group": "C2/m", "property": "infrared spectrum", "method": {"name": "r²SCAN, from the harmonic vibrations at Γ and the Born charges", "program": "dft", "known_error": "In our tests of r²SCAN on 200 measured infrared and Raman lines of 41 crystals, half of the frequencies were within 1.6% and nine in ten within 7%, soft ones worst, but no intensity was compared with a measurement."}, "notes": ["By symmetry, the optical modes are 9Ag + 6Bg, seen in Raman spectra alone; and 7Au + 11Bu, seen in infrared spectra alone.", "Only a few kinds of bond are examined in naming a mode's motion, so it may also stretch others.", "The lines are at their harmonic, transverse frequencies. Stability away from Γ wasn't calculated. Intensities are areas, averaged over directions and for a mole of the formula as it's written. A relative one has the largest as 100, and is null where symmetry forbids the line. Brackets give the direction of the field that is absorbed. Only the main shares of the kinetic energy are given.", "The remaining notes are on the crystal's structure and ground state.", "The gap in r²SCAN is typically 20 to 30% too narrow, by our tests."], "caution": "Some of these results are doubtful; see the notes after them.", "structure": {"cell": {"a": 7.987, "b": 5.233, "c": 6.999, "beta": 91.61}, "sites": [["Ca", "2a", 0, 0, 0], ["Ti", "2c", 0, 0, 0.5], ["P", "4i", 0.3604, 0, 0.7278], ["O", "4i", 0.2309, 0, 0.5612], ["O", "4i", 0.2866, 0, 0.9223], ["O", "8j", 0.0287, 0.2578, 0.2961]], "relaxed_in": "r²SCAN", "starting_structure": "a calculated one, made by putting other elements into a structure from the Materials Project or the Crystallography Open Database and relaxing it with the learned potential PET-OMat"}, "values": {"infrared_active_lines": 18, "strongest_line_cm-1": 913, "its_intensity_km_per_mol": 3171, "total_intensity_km_per_mol": 14318, "highest_polar_longitudinal_frequency_cm-1": 1219, "lines": [{"frequency_cm-1": 16, "symmetry": "Au (∥ b)", "relative_intensity": 6, "raman_active": false, "kinetic_energy": "Ca 50%, O 48%"}, {"frequency_cm-1": 151, "symmetry": "Au (∥ b)", "relative_intensity": 2, "raman_active": false, "kinetic_energy": "O 49%, Ca 30%, Ti 21%"}, {"frequency_cm-1": 155, "symmetry": "Bg", "relative_intensity": null, "raman_active": true, "kinetic_energy": "O 100%", "motion": "turns PO₄ groups"}, {"frequency_cm-1": 157, "symmetry": "Bu (⊥ b)", "relative_intensity": 0, "raman_active": false, "kinetic_energy": "Ca 67%, O 18%"}, {"frequency_cm-1": 162, "symmetry": "Ag", "relative_intensity": null, "raman_active": true, "kinetic_energy": "O 76%, P 24%", "motion": "shifts PO₄ groups"}, {"frequency_cm-1": 176, "symmetry": "Bu (⊥ b)", "relative_intensity": 9, "raman_active": false, "kinetic_energy": "O 45%, Ca 39%"}, {"frequency_cm-1": 216, "symmetry": "Bg", "relative_intensity": null, "raman_active": true, "kinetic_energy": "O 75%, P 25%", "motion": "shifts PO₄ groups"}, {"frequency_cm-1": 230, "symmetry": "Ag", "relative_intensity": null, "raman_active": true, "kinetic_energy": "O 73%, P 27%", "motion": "shifts PO₄ groups"}, {"frequency_cm-1": 239, "symmetry": "Au (∥ b)", "relative_intensity": 1, "raman_active": false, "kinetic_energy": "O 98%", "motion": "turns PO₄ groups"}, {"frequency_cm-1": 249, "symmetry": "Bu (⊥ b)", "relative_intensity": 19, "raman_active": false, "kinetic_energy": "O 50%, Ca 45%"}, {"frequency_cm-1": 289, "symmetry": "Bg", "relative_intensity": null, "raman_active": true, "kinetic_energy": "O 98%", "motion": "turns PO₄ groups"}, {"frequency_cm-1": 295, "symmetry": "Bu (⊥ b)", "relative_intensity": 45, "raman_active": false, "kinetic_energy": "Ti 59%, O 22%, Ca 16%"}, {"frequency_cm-1": 297, "symmetry": "Au (∥ b)", "relative_intensity": 48, "raman_active": false, "kinetic_energy": "Ti 52%, O 45%"}, {"frequency_cm-1": 374, "symmetry": "Ag", "relative_intensity": null, "raman_active": true, "kinetic_energy": "O 82%, P 18%"}, {"frequency_cm-1": 408, "symmetry": "Bu (⊥ b)", "relative_intensity": 8, "raman_active": false, "kinetic_energy": "O 99%", "motion": "bends PO₄ groups"}, {"frequency_cm-1": 427, "symmetry": "Au (∥ b)", "relative_intensity": 8, "raman_active": false, "kinetic_energy": "O 96%", "motion": "bends PO₄ groups"}, {"frequency_cm-1": 435, "symmetry": "Ag", "relative_intensity": null, "raman_active": true, "kinetic_energy": "O 99%", "motion": "bends PO₄ groups"}, {"frequency_cm-1": 459, "symmetry": "Bu (⊥ b)", "relative_intensity": 20, "raman_active": false, "kinetic_energy": "Ti 61%, O 31%", "motion": "stretches Ti–O"}, {"frequency_cm-1": 465, "symmetry": "Bg", "relative_intensity": null, "raman_active": true, "kinetic_energy": "O 100%", "motion": "bends PO₄ groups"}, {"frequency_cm-1": 518, "symmetry": "Bu (⊥ b)", "relative_intensity": 11, "raman_active": false, "kinetic_energy": "O 63%, P 30%", "motion": "bends PO₄ groups"}, {"frequency_cm-1": 537, "symmetry": "Ag", "relative_intensity": null, "raman_active": true, "kinetic_energy": "O 68%, P 32%", "motion": "bends PO₄ groups"}, {"frequency_cm-1": 564, "symmetry": "Bg", "relative_intensity": null, "raman_active": true, "kinetic_energy": "O 64%, P 36%", "motion": "bends PO₄ groups"}, {"frequency_cm-1": 576, "symmetry": "Au (∥ b)", "relative_intensity": 0, "raman_active": false, "kinetic_energy": "O 61%, P 30%", "motion": "bends PO₄ groups"}, {"frequency_cm-1": 649, "symmetry": "Bu (⊥ b)", "relative_intensity": 11, "raman_active": false, "kinetic_energy": "O 61%, P 27%", "motion": "bends PO₄ groups"}, {"frequency_cm-1": 651, "symmetry": "Ag", "relative_intensity": null, "raman_active": true, "kinetic_energy": "O 78%, P 22%", "motion": "bends PO₄ groups"}, {"frequency_cm-1": 913, "symmetry": "Au (∥ b)", "relative_intensity": 100, "raman_active": false, "kinetic_energy": "O 57%, P 41%", "motion": "stretches P–O antisymmetrically"}, {"frequency_cm-1": 930, "symmetry": "Bg", "relative_intensity": null, "raman_active": true, "kinetic_energy": "O 64%, P 36%", "motion": "stretches P–O antisymmetrically"}, {"frequency_cm-1": 934, "symmetry": "Bu (⊥ b)", "relative_intensity": 75, "raman_active": false, "kinetic_energy": "O 67%, P 32%", "motion": "stretches P–O antisymmetrically"}, {"frequency_cm-1": 953, "symmetry": "Ag", "relative_intensity": null, "raman_active": true, "kinetic_energy": "O 70%, P 30%", "motion": "stretches P–O antisymmetrically"}, {"frequency_cm-1": 1004, "symmetry": "Bu (⊥ b)", "relative_intensity": 41, "raman_active": false, "kinetic_energy": "O 91%", "motion": "stretches P–O"}, {"frequency_cm-1": 1038, "symmetry": "Ag", "relative_intensity": null, "raman_active": true, "kinetic_energy": "O 95%", "motion": "stretches P–O"}, {"frequency_cm-1": 1135, "symmetry": "Bu (⊥ b)", "relative_intensity": 46, "raman_active": false, "kinetic_energy": "O 61%, P 39%", "motion": "stretches P–O antisymmetrically"}, {"frequency_cm-1": 1209, "symmetry": "Ag", "relative_intensity": null, "raman_active": true, "kinetic_energy": "O 58%, P 42%", "motion": "stretches P–O antisymmetrically"}]}, "ground_state": {"method": "r²SCAN", "program": "dft", "energy_above_hull_meV_per_atom": 9, "magnetic_order": "none"}, "notes_on_the_results": {"notes": ["The Born charges, as means over directions and each element's atoms, are 2.59 for Ca, 5.42 for Ti, 4.27 for P and −2.07 for O. A line's dipole needn't follow from the mean Born charges, since their principal values run from 2.15 to 3.16 for Ca, from 4.38 to 6.29 for Ti and from −4.37 to −0.99 for O.", "The polar mode at 16 cm⁻¹ is so soft that a small error in the forces would move it far.", "The lowest vibration at Γ, at 16 cm⁻¹, is too near zero to tell whether the crystal would distort."]}, "run_times": {"this_property": ["r²SCAN DFPT Γ-point phonons, permittivity and Born charges with their ground state (12 atoms, 96 k-points, further k-points of its own for the field's response): 32 s on 16 vCPUs (Intel Xeon)."]}}